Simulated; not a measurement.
{"material": "CaSi₂ on 4H-SiC(0001)", "family": "contacts to silicon carbide", "design": {"semiconductor": "4H-SiC", "face": "(0001)", "contact": "CaSi2"}, "name": "CaSi₂ on 4H-SiC(0001)", "semiconductor": "4H-SiC", "semiconductor_face": "(0001)", "contact": "CaSi2", "contact_structure": "CaSi₂ type", "contact_space_group": "R-3m", "spin": "none, so any magnetic order is left out", "terminating_element": null, "segregated_element": null, "method": "Periodic cells of alternating semiconductor and contact, each with two interfaces and its own orientation of the contact, which takes the strain. The learned potential PET-MAD chose each cell's endings and arrangement. Our DFT code then relaxed all but the semiconductor's middle in r²SCAN (PAW, 480 eV). A barrier joins r²SCAN's Fermi level to the bulk's HSE06 band edges through the electrostatic potential in that middle, with spin–orbit coupling in the valence edge. It is the named face's, and the interface energy is the mean of that face's and the opposite one's. The interface energy is against the bulk semiconductor and the strained contact, whose strain energy is the learned potential's, at the chemical potentials given, which are in the middle of any range that is left free, and against the pure element for any added atoms. That with no reservoir has each cell at the potentials that favour it least, of those that the two crystals allow. A relaxation has settled once its forces are under 0.12 eV/Å and the next step promises under 0.03 eV, or once they are under 0.35 eV/Å and two steps have gained under 0.03 eV.", "check_against_measurements": {"summary": "This method failed its comparison with measurements on such contacts. Against 8 published barriers of cleanly laid or reacted contacts on bare 6H-SiC, it was 0.39 eV off (root mean square), and 0.18 eV too high on average. Seven more, on oxygen-covered 3C-SiC, were 0.71 eV too low. Over all 15, the difference between two contacts was 0.51 eV off, which is worse than the 0.41 eV of predicting none, and had the right sign in only 12 of 23 pairs that differ by 0.2 eV or more. Most compounds, and interface energies, are unchecked. The calculated gaps are 0.11 to 0.14 eV under the measured ones in Hara's thesis (Kyoto University). So these values are this method's, and aren't known to be a real contact's.", "properties": {}}, "notes": ["with one cell, the barrier is that of the arrangement found, and another search could give a different one", "on this polar face the barrier is rough, as the potential's slope in the semiconductor's middle is followed in a straight line to the face", "every interface is clean and at 0 K; the search lets the outer 3 to 4 Å of each crystal mix, which for a reactive metal can take up most or all of the contact, as that may be only 11 Å thick", "the search is short and can miss the lowest arrangement, and the barriers have no image lowering or band bending", "the k-mesh is shifted to leave out the zone's centre, so states at a band's very edge aren't sampled; a negative barrier means that the Fermi level lies in the band, and its size is rough", "VASP supplied the band edges' small steps from the k-mesh to the true extrema, and the spin–orbit shift", "the search could add or remove outer atoms, so the element that meets the contact needn't be the one that usually ends this face"], "electron_barrier_eV": 1.09, "hole_barrier_eV": 2.05, "hse06_band_gap_eV": 3.14, "interface_energy_J_per_m2": 1.43, "interface_energy_with_no_reservoir_J_per_m2": 1.56, "values_are": "means over the cells", "cells_without_a_result": 0, "barrier_standard_error_eV": 0.27, "barrier_standard_error_is": "from the 0.27 eV by which such a contact's cells usually scatter", "chemical_potentials_against_the_elements_eV": {"Si": -0.32, "C": -0.39, "Ca": -0.65}, "cells": [{"contact_face": "(0001)", "contact_strains_percent": [5.2, 5.2], "area_angstrom2": 57.4, "formula": "C63Ca13Si86", "electron_barrier_eV": 1.09, "hole_barrier_eV": 2.05, "interface_energy_J_per_m2": 1.43, "rough_electron_barrier_at_the_opposite_face_eV": 2.79, "k_mesh": [4, 4, 1], "largest_force_eV_per_angstrom": 0.077, "relaxation_settled": true, "thickest_mixed_layer_angstrom": 0.0, "contact_atoms": 36, "contact_atoms_over_3.6_angstrom_from_the_semiconductors": 25, "structure_from_the_learned_potential": {"lattice_angstrom": [[-1.538, 7.991, 0.0], [-6.152, -5.327, 0.0], [-0.002, -0.89, 37.34]], "species": ["Si", "Si", "Si", "Si", "Si", "Si", "Si", "Si", "Ca", "Ca", "Ca", "Ca", "Ca", "C", "C", "C", "C", "C", "C", "C", "Si", "Si", "Si", "Si", "Si", "Si", "Si", "C", "C", "C", "C", "C", "C", "C", "Si", "Si", "Si", "Si", "Si", "Si", "Si", "C", "C", "C", "C", "C", "C", "C", "Si", "Si", "Si", "Si", "Si", "Si", "Si", "C", "C", "C", "C", "C", "C", "C", "Si", "Si", "Si", "Si", "Si", "Si", "Si", "C", "C", "C", "C", "C", "C", "C", "Si", "Si", "Si", "Si", "Si", "Si", "Si", "C", "C", "C", "C", "C", "C", "C", "Si", "Si", "Si", "Si", "Si", "Si", "Si", "C", "C", "C", "C", "C", "C", "C", "Si", "Si", "Si", "Si", "Si", "Si", "Si", "C", "C", "C", "C", "C", "C", "C", "Si", "Si", "Si", "Si", "Si", "Si", "Si", "C", "C", "C", "C", "C", "C", "C", "Si", "Si", "Si", "Si", "Si", "Si", "Si", "Si", "Si", "Si", "Si", "Si", "Si", "Si", "Ca", "Ca", "Ca", "Ca", "Si", "Si", "Si", "Si", "Si", "Si", "Si", "Si", "Ca", "Ca", "Ca", "Ca"], "cartesian_positions_angstrom": [[-1.536, 6.215, -15.326], [-0.794, 2.213, -15.197], [-3.829, -0.426, -15.198], [-4.598, 3.528, -15.192], [-4.616, -2.665, -14.573], [-2.292, 4.056, -14.433], [-5.444, 1.306, -14.433], [-1.491, -0.047, -14.433], [-3.077, 1.778, -12.448], [-6.299, -1.811, -12.196], [-6.054, 3.437, -12.201], [-3.036, -1.631, -12.2], [-1.541, 6.21, -12.161], [-4.618, -2.666, -10.477], [-3.09, 5.368, -10.417], [-7.652, 2.648, -10.418], [-6.188, -0.032, -10.417], [-3.085, 0.026, -10.406], [-1.565, 2.644, -10.406], [-4.591, 2.651, -10.406], [-4.629, -0.865, -9.809], [-6.172, -3.577, -9.81], [-4.59, 4.435, -9.81], [-1.591, 4.42, -9.781], [-1.532, -0.839, -9.781], [-6.117, 1.741, -9.78], [-3.08, 1.774, -9.733], [-4.618, -0.894, -7.888], [-6.148, -3.553, -7.888], [-4.618, 4.442, -7.888], [-1.536, -0.881, -7.87], [-1.549, 4.437, -7.87], [-6.148, 1.766, -7.869], [-3.078, 1.774, -7.839], [-6.15, 3.548, -7.263], [-3.077, -1.775, -7.263], [-6.155, -1.779, -7.263], [-1.539, 6.213, -7.254], [-1.532, 0.89, -7.243], [-4.615, 0.878, -7.242], [-3.084, 3.554, -7.243], [-1.534, 0.888, -5.343], [-3.078, 3.553, -5.343], [-6.152, -1.777, -5.353], [-1.538, 6.214, -5.348], [-3.076, -1.776, -5.353], [-4.614, 0.884, -5.343], [-6.151, 3.551, -5.353], [-6.149, -3.552, -4.731], [-1.537, 4.439, -4.732], [-4.614, -0.891, -4.731], [-6.152, 1.775, -4.732], [-1.538, -0.889, -4.732], [-3.076, 1.775, -4.73], [-4.615, 4.44, -4.731], [-6.152, -3.552, -2.836], [-1.538, 4.44, -2.836], [-4.614, -0.888, -2.836], [-6.152, 1.776, -2.836], [-1.538, -0.888, -2.836], [-3.076, 1.776, -2.836], [-4.614, 4.44, -2.836], [-4.614, -2.664, -2.205], [-6.152, 0.0, -2.205], [-3.076, 0.0, -2.205], [-4.614, 2.664, -2.205], [0.0, 0.0, -2.205], [-1.538, 2.664, -2.205], [-3.076, 5.327, -2.205], [-4.614, -2.664, -0.312], [-6.152, 0.0, -0.312], [-3.076, 0.0, -0.312], [-4.614, 2.664, -0.312], [0.0, 0.0, -0.312], [-1.538, 2.664, -0.312], [-3.076, 5.327, -0.312], [-6.152, -3.552, 0.312], [-1.538, 4.44, 0.312], [-4.614, -0.888, 0.312], [-6.152, 1.776, 0.312], [-1.538, -0.888, 0.312], [-3.076, 1.776, 0.312], [-4.614, 4.44, 0.312], [-6.152, -3.552, 2.199], [-1.538, 4.44, 2.199], [-4.614, -0.888, 2.199], [-6.152, 1.776, 2.199], [-1.538, -0.888, 2.199], [-3.076, 1.776, 2.199], [-4.614, 4.44, 2.199], [-1.538, 0.888, 2.83], [-3.076, 3.552, 2.83], [-6.152, -1.776, 2.83], [-1.538, 6.215, 2.83], [-3.076, -1.776, 2.83], [-4.614, 0.888, 2.83], [-6.152, 3.552, 2.83], [-1.539, 0.894, 4.726], [-3.076, 3.556, 4.734], [-6.151, -1.775, 4.725], [-1.532, 6.215, 4.726], [-3.078, -1.778, 4.726], [-4.61, 0.888, 4.734], [-6.153, 3.551, 4.734], [-6.154, -3.546, 5.349], [-1.532, 4.44, 5.349], [-4.616, -0.892, 5.348], [-6.147, 1.774, 5.354], [-1.537, -0.887, 5.327], [-3.074, 1.782, 5.354], [-4.618, 4.438, 5.354], [-1.537, -0.886, 7.205], [-6.159, -3.538, 7.246], [-1.524, 4.443, 7.247], [-4.618, -0.898, 7.246], [-6.147, 1.776, 7.256], [-4.618, 4.439, 7.256], [-3.075, 1.783, 7.257], [-6.162, -5.319, 7.834], [-3.065, 5.336, 7.835], [-3.074, -0.01, 7.835], [-4.613, 2.666, 7.893], [-4.621, -2.669, 7.892], [-6.14, -0.001, 7.892], [-1.54, 2.677, 7.893], [-0.023, 0.021, 9.71], [-3.079, -0.027, 9.712], [-3.05, 5.341, 9.712], [-4.629, -2.689, 9.823], [-6.121, 0.003, 9.823], [-1.555, 2.692, 9.824], [-4.614, 2.666, 9.834], [-1.536, -0.885, 10.339], [-6.197, 1.808, 10.383], [-4.566, 4.466, 10.384], [-3.08, 1.724, 10.382], [-4.572, -0.915, 10.444], [-1.533, 4.493, 10.445], [-6.198, -3.57, 10.445], [-6.795, 1.989, 12.655], [-2.939, 1.109, 12.656], [-4.099, 4.89, 12.658], [-0.439, 1.401, 12.82], [-4.07, -1.084, 12.821], [-1.637, 5.005, 12.822], [-4.615, 2.663, 13.566], [-1.541, -0.888, 14.774], [-4.631, -3.424, 15.037], [-5.484, 0.365, 15.041], [-2.192, 3.057, 15.041], [-3.06, 0.847, 17.107], [-6.154, -1.777, 17.174], [-3.82, 4.915, 17.11], [-6.965, 2.22, 17.108], [-4.599, -3.559, 18.066], [-1.54, -0.889, 18.071], [-5.382, 0.457, 18.075], [-2.316, 3.092, 18.075], [-3.08, 0.883, 20.186], [-6.133, -1.793, 20.199], [-3.864, 4.864, 20.181], [-6.922, 2.242, 20.181]]}, "structure_relaxed_in_r2scan": {"lattice_angstrom": [[-1.538, 7.991, 0.0], [-6.152, -5.327, 0.0], [-0.021, -0.92, 37.474]], "species": ["Si", "Si", "Si", "Si", "Si", "Si", "Si", "Si", "Ca", "Ca", "Ca", "Ca", "Ca", "C", "C", "C", "C", "C", "C", "C", "Si", "Si", "Si", "Si", "Si", "Si", "Si", "C", "C", "C", "C", "C", "C", "C", "Si", "Si", "Si", "Si", "Si", "Si", "Si", "C", "C", "C", "C", "C", "C", "C", "Si", "Si", "Si", "Si", "Si", "Si", "Si", "C", "C", "C", "C", "C", "C", "C", "Si", "Si", "Si", "Si", "Si", "Si", "Si", "C", "C", "C", "C", "C", "C", "C", "Si", "Si", "Si", "Si", "Si", "Si", "Si", "C", "C", "C", "C", "C", "C", "C", "Si", "Si", "Si", "Si", "Si", "Si", "Si", "C", "C", "C", "C", "C", "C", "C", "Si", "Si", "Si", "Si", "Si", "Si", "Si", "C", "C", "C", "C", "C", "C", "C", "Si", "Si", "Si", "Si", "Si", "Si", "Si", "C", "C", "C", "C", "C", "C", "C", "Si", "Si", "Si", "Si", "Si", "Si", "Si", "Si", "Si", "Si", "Si", "Si", "Si", "Si", "Ca", "Ca", "Ca", "Ca", "Si", "Si", "Si", "Si", "Si", "Si", "Si", "Si", "Ca", "Ca", "Ca", "Ca"], "cartesian_positions_angstrom": [[-1.532, 6.232, -15.369], [-0.789, 2.222, -15.292], [-3.828, -0.404, -15.296], [-4.591, 3.55, -15.283], [-4.616, -2.662, -14.592], [-2.3, 4.041, -14.448], [-5.42, 1.305, -14.445], [-1.5, -0.028, -14.439], [-3.077, 1.771, -12.374], [-6.286, -1.817, -12.141], [-6.052, 3.454, -12.141], [-3.044, -1.646, -12.141], [-1.539, 6.215, -12.122], [-4.614, -2.666, -10.471], [-3.085, 5.364, -10.421], [-7.652, 2.651, -10.422], [-6.181, -0.029, -10.421], [-3.082, 0.032, -10.403], [-1.566, 2.641, -10.403], [-4.582, 2.649, -10.403], [-4.624, -0.859, -9.794], [-6.174, -3.578, -9.794], [-4.582, 4.431, -9.794], [-1.587, 4.419, -9.77], [-1.531, -0.838, -9.771], [-6.111, 1.741, -9.771], [-3.076, 1.774, -9.702], [-4.618, -0.893, -7.882], [-6.148, -3.554, -7.882], [-4.616, 4.443, -7.882], [-1.535, -0.88, -7.866], [-1.549, 4.437, -7.866], [-6.147, 1.767, -7.866], [-3.077, 1.774, -7.829], [-6.15, 3.55, -7.26], [-3.078, -1.774, -7.26], [-6.155, -1.779, -7.26], [-1.539, 6.214, -7.251], [-1.531, 0.89, -7.239], [-4.617, 0.879, -7.238], [-3.083, 3.556, -7.238], [-1.535, 0.888, -5.34], [-3.079, 3.554, -5.34], [-6.153, -1.777, -5.351], [-1.539, 6.215, -5.346], [-3.077, -1.775, -5.351], [-4.616, 0.884, -5.34], [-6.152, 3.551, -5.351], [-6.15, -3.552, -4.732], [-1.538, 4.44, -4.732], [-4.615, -0.891, -4.732], [-6.153, 1.776, -4.732], [-1.538, -0.889, -4.732], [-3.076, 1.775, -4.731], [-4.616, 4.441, -4.732], [-6.152, -3.552, -2.836], [-1.538, 4.44, -2.836], [-4.614, -0.888, -2.836], [-6.152, 1.776, -2.836], [-1.538, -0.888, -2.836], [-3.076, 1.776, -2.836], [-4.614, 4.44, -2.836], [-4.614, -2.664, -2.205], [-6.152, 0.0, -2.205], [-3.076, 0.0, -2.205], [-4.614, 2.664, -2.205], [0.0, 0.0, -2.205], [-1.538, 2.664, -2.205], [-3.076, 5.327, -2.205], [-4.614, -2.664, -0.312], [-6.152, 0.0, -0.312], [-3.076, 0.0, -0.312], [-4.614, 2.664, -0.312], [0.0, 0.0, -0.312], [-1.538, 2.664, -0.312], [-3.076, 5.327, -0.312], [-6.152, -3.552, 0.312], [-1.538, 4.44, 0.312], [-4.614, -0.888, 0.312], [-6.152, 1.776, 0.312], [-1.538, -0.888, 0.312], [-3.076, 1.776, 0.312], [-4.614, 4.44, 0.312], [-6.152, -3.552, 2.199], [-1.538, 4.44, 2.199], [-4.614, -0.888, 2.199], [-6.152, 1.776, 2.199], [-1.538, -0.888, 2.199], [-3.076, 1.776, 2.199], [-4.614, 4.44, 2.199], [-1.538, 0.888, 2.83], [-3.076, 3.552, 2.83], [-6.152, -1.776, 2.83], [-1.538, 6.215, 2.83], [-3.076, -1.776, 2.83], [-4.614, 0.888, 2.83], [-6.152, 3.552, 2.83], [-1.537, 0.894, 4.729], [-3.073, 3.556, 4.736], [-6.15, -1.774, 4.726], [-1.532, 6.215, 4.729], [-3.076, -1.778, 4.729], [-4.608, 0.888, 4.735], [-6.152, 3.551, 4.736], [-6.152, -3.545, 5.347], [-1.529, 4.441, 5.349], [-4.614, -0.891, 5.348], [-6.145, 1.773, 5.351], [-1.536, -0.887, 5.328], [-3.072, 1.782, 5.352], [-4.615, 4.439, 5.353], [-1.532, -0.884, 7.208], [-6.154, -3.538, 7.244], [-1.521, 4.444, 7.249], [-4.613, -0.896, 7.246], [-6.141, 1.774, 7.251], [-4.611, 4.441, 7.257], [-3.071, 1.783, 7.256], [-6.15, -5.318, 7.829], [-3.06, 5.337, 7.84], [-3.071, -0.007, 7.838], [-4.61, 2.666, 7.891], [-4.617, -2.669, 7.892], [-6.135, -0.001, 7.894], [-1.537, 2.677, 7.894], [-0.006, 0.023, 9.704], [-3.075, -0.02, 9.724], [-3.044, 5.35, 9.727], [-4.623, -2.686, 9.816], [-6.118, 0.006, 9.823], [-1.553, 2.69, 9.823], [-4.61, 2.67, 9.822], [-1.522, -0.864, 10.282], [-6.189, 1.807, 10.394], [-4.567, 4.47, 10.391], [-3.078, 1.733, 10.4], [-4.576, -0.915, 10.448], [-1.527, 4.485, 10.45], [-6.188, -3.568, 10.443], [-6.809, 1.956, 12.666], [-2.983, 1.107, 12.675], [-4.114, 4.893, 12.659], [-0.5, 1.348, 12.794], [-4.122, -1.09, 12.828], [-1.624, 4.968, 12.833], [-4.647, 2.634, 13.605], [-1.542, -0.862, 14.79], [-4.651, -3.433, 15.038], [-5.518, 0.358, 15.06], [-2.213, 3.025, 15.058], [-3.076, 0.844, 17.116], [-6.166, -1.788, 17.197], [-3.834, 4.911, 17.107], [-6.974, 2.216, 17.114], [-4.61, -3.565, 18.079], [-1.55, -0.884, 18.092], [-5.395, 0.455, 18.093], [-2.334, 3.095, 18.087], [-3.093, 0.872, 20.204], [-6.159, -1.806, 20.224], [-3.87, 4.876, 20.198], [-6.927, 2.215, 20.201]]}}], "notes_on_the_results": {"notes": ["the search could add or remove atoms at the chemical potentials given, as if from a reservoir, and the interface energy includes what that gained; had the two crystals been their only source, with pure elements left over, the same cells would give 1.56 J/m², or less if those elements reacted in turn"]}, "run_times": ["structure search with the learned potential PET-MAD (162 atoms): 991 s on 16 vCPUs (AMD EPYC).", "r²SCAN relaxation in our DFT code (162 atoms): 200 s on 16 vCPUs (Intel Xeon).", "r²SCAN single point in our DFT code (162 atoms): 380 s on 16 vCPUs (Intel Xeon)."]}